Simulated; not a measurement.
{"formula": "CaSc2O4", "space_group": "Fd-3m", "property": "point defect", "of": {"defect": "O vacancy"}, "method": {"name": "HSE06 supercell at one k-point, with the atoms held where r²SCAN left them after a search in PBEsol, and corrected for its size", "program": "VASP 6.6.1, with our DFT code for the band gap and the permittivities, and pydefect 0.10.1 for the correction", "known_error": "Seven anion vacancies' levels were 0.5 eV from measured ones on average."}, "notes": ["Charges from +2 to 0 were calculated, in a supercell of 84 atoms whose images lie 11.1 Å apart. There, at one mean-value k-point, away from Γ, VASP relaxed six defect structures with PBEsol, and then, with r²SCAN, the best at each charge that the defect held. A relaxation stops, often at its first step in the second functional, once it is predicted to gain under 4 meV more in the first or 8 meV in the second, and that gain is counted. One that runs out of steps may have up to 50 meV left. The size correction (after Kumagai and Oba) uses a static permittivity of 16.3.", "The remaining notes are on the crystal's structure and ground state.", "The gap in r²SCAN is typically 20 to 30% too narrow, by our tests."], "caution": "Some of these results are doubtful; see the notes after them.", "values": {"host_band_gap_eV": 5.57, "stable_charges": [2, 1, 0], "further_charges_may_be_stable": true, "transition_levels": [{"charges": "+2/+1", "above_valence_band_eV": 2.99, "below_conduction_band_eV": 2.58}, {"charges": "+1/0", "above_valence_band_eV": 4.16, "below_conduction_band_eV": 1.41}]}, "structure": {"origin_choice": 2, "cell": {"a": 9.068}, "sites": [["Ca", "8a", 0.125, 0.125, 0.125], ["Sc", "16d", 0.5, 0.5, 0.5], ["O", "32e", 0.2662, 0.2662, 0.2662]], "relaxed_in": "r²SCAN", "starting_structure": "a calculated one from the Open Quantum Materials Database"}, "ground_state": {"method": "r²SCAN", "program": "our DFT code", "energy_above_hull_meV_per_atom": 25, "magnetic_order": "none"}, "notes_on_the_results": {"notes": ["VASP then ran HSE06 on three of the defect's structures and on the perfect cell, with the atoms held. Those are the states that were stable in r²SCAN or might become so, and the hybrid hasn't tested any other charge. The valence-band top is the perfect cell's highest level, moved by r²SCAN's step from its k-point to the true top, and the gap of 5.6 eV is HSE06's by our DFT code.", "As the Fermi level rises through the gap, the defect's charge goes from +2 to +1, then 0. (+2/+1) lies 2.99 eV above the valence-band top and 2.58 eV below the conduction-band bottom. (+1/0) lies 4.16 eV above the valence-band top and 1.41 eV below the conduction-band bottom. No negative state was found to be stable in the gap.", "Counting from the valence-band top, the study from r²SCAN's energies, in the same gap, has (+2/+1) at 2.95 eV; (+1/0) at 4.15 eV.", "At a charge of +2, its 3 nearest Sc (at first 2.13 Å away) move about 0.25 Å outwards, and its nearest Ca (at first 2.22 Å away) moves about 0.05 Å outwards. At a charge of +1, with one unpaired electron and 70% of the atoms' spin on three Sc and one Ca, its 3 nearest Sc (at first 2.13 Å away) move about 0.15 Å outwards, and its nearest Ca (at first 2.22 Å away) moves by under 0.05 Å on average. At a charge of 0, its 3 nearest Sc (at first 2.13 Å away) move about 0.05 Å outwards, and its nearest Ca (at first 2.22 Å away) moves about 0.05 Å inwards.", "No run was made at a negative charge, since the search stops where PBEsol shows no level of the defect's own for more electrons, so such a state isn't ruled out.", "HSE06 often makes so wide a gap too narrow, by a few tenths of an eV or, in the widest, by over 2 eV, so levels may lie further from one edge or both than is given, and one just inside the true gap may be missed.", "The remaining notes are on the crystal's structure and ground state.", "The crystal lies 25 meV per atom above another structure of this formula, a measured one (COD 1528585) in space group Pnma."]}, "run_times": {"this_property": ["Our DFT code, r²SCAN single point (14 atoms, 4×4×4 k-mesh): 6 s on 4 vCPUs (Intel Xeon).", "Our DFT code, HSE06 single point with band energies (14 atoms, 3×3×3 k-mesh, bands at 1 k-point): 11 s on 16 vCPUs (Intel Xeon).", "Our DFT code, r²SCAN single point with band energies (14 atoms, 5×5×5 k-mesh, bands at 4 k-points): 6 s on 4 vCPUs (Intel Xeon).", "Our DFT code, r²SCAN DFPT Γ-point phonons, permittivity and Born charges with their ground state (14 atoms, 4×4×4 k-mesh, further k-points of its own for the field's response): 21 s on 16 vCPUs (AMD EPYC).", "pydefect, finite-size charge corrections, 8 runs: 2 to 4 s each on 4 vCPUs, summing to 19 s.", "Its runs, timed or not, include those on the perfect crystal, and the semilocal search for the defect's structures."]}}